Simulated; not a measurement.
{"material": "PtSn₄ on InAs(001)", "family": "metallic compounds on III–V and II–VI semiconductors", "design": {"semiconductor": "InAs", "face": "(001)", "contact": "PtSn4"}, "name": "PtSn₄ on InAs(001)", "semiconductor": "InAs", "semiconductor_face": "(001)", "contact": "PtSn4", "contact_structure": "relaxed from COD 1522862", "contact_space_group": "Ccce", "spin": "none, so any magnetic order is left out", "terminating_element": null, "segregated_element": null, "method": "Periodic cells of alternating semiconductor and contact, each with two interfaces and its own orientation of the contact, which takes the strain. The learned potential PET-MAD chose each cell's endings and arrangement. Our DFT code then relaxed all but the semiconductor's middle in r²SCAN (PAW, 480 eV). A barrier joins r²SCAN's Fermi level to the bulk's HSE06 band edges through the electrostatic potential in that middle, with spin–orbit coupling in the valence edge. It and the interface energy are means of the cell's two interfaces. The interface energy is against the bulk semiconductor and the strained contact, whose strain energy is the learned potential's, at the chemical potentials given, which are in the middle of any range that is left free, and against the pure element for any added atoms. That with no reservoir has each cell at the potentials that favour it least, of those that the two crystals allow. A relaxation has settled once its forces are under 0.12 eV/Å and the next step promises under 0.03 eV, or once they are under 0.35 eV/Å and two steps have gained under 0.03 eV.", "check_against_measurements": {"summary": "This method failed its comparison with measurements on such contacts. Against 47 published barriers of cleanly laid contacts on III–V crystals, nearly all pure metals and two on an antimony-covered face, it was 0.30 eV off (root mean square), and 0.19 eV too low on average. The difference between two contacts on one crystal was 0.22 eV off, which is worse than the 0.17 eV of predicting none, though the difference between two semiconductors under one metal did beat that. These compounds, the ordered alloys and interface energies are unchecked. So these values are this method's, and aren't known to be a real contact's.", "properties": {}}, "notes": ["arsenic's chemical potential is against its layers as r²SCAN relaxed them, which lie much further apart than in grey arsenic", "every interface is clean and at 0 K; the search lets the outer 3 to 4 Å of each crystal mix, which for a reactive metal can take up most or all of the contact, as that may be only 11 Å thick", "the search is short and can miss the lowest arrangement, and the barriers have no image lowering or band bending", "the k-mesh is shifted to leave out the zone's centre, so states at a band's very edge aren't sampled; a negative barrier means that the Fermi level lies in the band, and its size is rough", "VASP supplied the band edges' small steps from the k-mesh to the true extrema, and the spin–orbit shift"], "caution": "Some of these results are doubtful; see the notes after them.", "electron_barrier_eV": -0.32, "hole_barrier_eV": 0.57, "hse06_band_gap_eV": 0.25, "interface_energy_J_per_m2": 0.48, "interface_energy_with_no_reservoir_J_per_m2": 0.66, "values_are": "means over the cells", "cells_without_a_result": 0, "barrier_standard_error_eV": 0.11, "barrier_standard_error_is": "from these cells' scatter", "chemical_potentials_against_the_elements_eV": {"In": -0.39, "As": -0.39, "Pt": -0.8, "Sn": -0.2}, "cells": [{"contact_face": "(021)", "contact_strains_percent": [6.2, -5.6], "area_angstrom2": 56.0, "formula": "As21In23Pt9Sn27", "electron_barrier_eV": -0.12, "hole_barrier_eV": 0.37, "interface_energy_J_per_m2": 0.39, "rough_electron_barriers_at_the_semiconductors_upper_and_lower_faces_from_the_field_in_its_middle_eV": [-0.2, -0.05], "k_mesh": [6, 4, 1], "largest_force_eV_per_angstrom": 0.08, "relaxation_settled": true, "thickest_mixed_layer_angstrom": 0.2, "contact_atoms": 36, "contact_atoms_over_3.6_angstrom_from_the_semiconductors": 26, "structure_from_the_learned_potential": {"lattice_angstrom": [[4.319, 4.319, 0.0], [-8.638, 4.319, 0.0], [1.978, -1.961, 38.384]], "species": ["Sn", "Pt", "Sn", "Sn", "Sn", "Sn", "Sn", "Pt", "Pt", "Sn", "In", "In", "In", "As", "As", "As", "In", "In", "In", "As", "As", "As", "In", "In", "In", "As", "As", "As", "In", "In", "In", "As", "As", "As", "In", "In", "In", "As", "As", "As", "In", "In", "In", "As", "As", "As", "In", "In", "In", "As", "As", "As", "Sn", "In", "In", "Sn", "Pt", "Pt", "Sn", "Sn", "Sn", "Sn", "Sn", "Pt", "Sn", "Sn", "Sn", "Pt", "Sn", "Sn", "Sn", "Sn", "Pt", "Sn", "Sn", "Sn", "Sn", "Pt", "Sn", "Sn"], "cartesian_positions_angstrom": [[2.366, 3.437, -16.057], [-3.828, 6.677, -15.691], [-1.333, 5.735, -15.515], [-7.502, 4.931, -15.311], [-1.973, 2.888, -14.846], [-4.806, 4.726, -14.069], [0.813, 4.028, -13.653], [-4.126, 2.256, -13.438], [-0.206, 1.62, -13.223], [-4.331, 7.523, -12.928], [-1.783, 6.49, -11.603], [-2.207, 2.138, -11.444], [1.846, 2.028, -11.434], [-2.14, 4.357, -9.992], [2.117, 4.261, -9.914], [-6.449, 4.235, -9.9], [-4.335, 8.605, -8.408], [-4.276, 4.351, -8.41], [-0.028, 4.317, -8.379], [-4.315, 6.476, -6.857], [-0.005, 2.141, -6.88], [0.003, 6.494, -6.879], [-2.16, 2.16, -5.344], [-2.16, 6.478, -5.344], [2.16, 2.16, -5.344], [-2.16, 4.319, -3.818], [-6.478, 4.319, -3.818], [2.16, 4.319, -3.818], [-4.319, 8.638, -2.29], [0.0, 4.319, -2.29], [-4.319, 4.319, -2.29], [0.0, 2.16, -0.764], [-4.319, 2.16, -0.764], [-4.319, 6.478, -0.764], [-2.16, 6.478, 0.764], [-6.478, 6.478, 0.764], [-2.16, 2.16, 0.764], [-6.478, 4.319, 2.29], [2.16, 4.319, 2.29], [-2.16, 4.319, 2.29], [0.0, 4.319, 3.818], [-4.319, 4.319, 3.818], [0.0, 0.0, 3.818], [-4.319, 2.16, 5.344], [-4.319, 6.478, 5.344], [0.0, 2.16, 5.344], [-6.48, 6.451, 6.845], [-2.171, 2.162, 6.877], [-2.145, 6.5, 6.869], [-2.234, 4.351, 8.39], [2.108, 4.268, 8.38], [-6.456, 4.335, 8.453], [4.282, 4.31, 9.943], [-0.139, 4.064, 9.979], [-4.312, 4.696, 10.102], [-3.327, 2.183, 11.414], [-0.572, 1.93, 11.687], [-4.262, 6.738, 11.875], [1.814, 2.992, 12.198], [-1.803, 6.025, 12.596], [-7.901, 4.522, 13.373], [-1.55, 3.309, 13.758], [-5.044, 5.21, 13.986], [-4.136, 2.698, 14.165], [1.254, 4.579, 14.565], [-0.524, 0.611, 15.994], [-1.601, 5.934, 15.911], [-0.425, 3.304, 16.344], [-6.385, 6.42, 16.487], [-3.194, 3.297, 16.658], [-6.718, 3.757, 17.98], [0.842, 4.88, 18.168], [-5.183, 7.989, 18.429], [-3.97, 5.38, 18.7], [-0.792, 2.141, 18.88], [-1.248, 5.666, 20.199], [1.887, 2.467, 20.372], [-5.56, 4.121, 20.51], [-2.931, 2.933, 20.959], [-3.939, 8.345, 20.874]]}, "structure_relaxed_in_r2scan": {"lattice_angstrom": [[4.319, 4.319, 0.0], [-8.638, 4.319, 0.0], [2.009, -1.953, 38.421]], "species": ["Sn", "Pt", "Sn", "Sn", "Sn", "Sn", "Sn", "Pt", "Pt", "Sn", "In", "In", "In", "As", "As", "As", "In", "In", "In", "As", "As", "As", "In", "In", "In", "As", "As", "As", "In", "In", "In", "As", "As", "As", "In", "In", "In", "As", "As", "As", "In", "In", "In", "As", "As", "As", "In", "In", "In", "As", "As", "As", "Sn", "In", "In", "Sn", "Pt", "Pt", "Sn", "Sn", "Sn", "Sn", "Sn", "Pt", "Sn", "Sn", "Sn", "Pt", "Sn", "Sn", "Sn", "Sn", "Pt", "Sn", "Sn", "Sn", "Sn", "Pt", "Sn", "Sn"], "cartesian_positions_angstrom": [[2.332, 3.42, -16.084], [-3.866, 6.657, -15.721], [-1.346, 5.742, -15.504], [-7.511, 4.914, -15.333], [-1.955, 2.851, -14.821], [-4.816, 4.694, -14.105], [0.773, 4.022, -13.662], [-4.12, 2.25, -13.433], [-0.162, 1.594, -13.224], [-4.356, 7.484, -12.951], [-1.799, 6.511, -11.628], [-2.22, 2.138, -11.456], [1.877, 2.054, -11.426], [-2.138, 4.374, -10.005], [2.13, 4.274, -9.895], [-6.441, 4.248, -9.897], [-4.323, 8.617, -8.406], [-4.266, 4.362, -8.412], [-0.027, 4.334, -8.383], [-4.312, 6.486, -6.852], [-0.005, 2.153, -6.877], [0.002, 6.509, -6.874], [-2.16, 2.16, -5.344], [-2.16, 6.478, -5.344], [2.16, 2.16, -5.344], [-2.16, 4.319, -3.818], [-6.478, 4.319, -3.818], [2.16, 4.319, -3.818], [-4.319, 8.638, -2.29], [0.0, 4.319, -2.29], [-4.319, 4.319, -2.29], [0.0, 2.16, -0.764], [-4.319, 2.16, -0.764], [-4.319, 6.478, -0.764], [-2.16, 6.478, 0.764], [-6.478, 6.478, 0.764], [-2.16, 2.16, 0.764], [-6.478, 4.319, 2.29], [2.16, 4.319, 2.29], [-2.16, 4.319, 2.29], [0.0, 4.319, 3.818], [-4.319, 4.319, 3.818], [0.0, 0.0, 3.818], [-4.319, 2.16, 5.344], [-4.319, 6.478, 5.344], [0.0, 2.16, 5.344], [-6.477, 6.45, 6.858], [-2.17, 2.182, 6.88], [-2.145, 6.529, 6.871], [-2.238, 4.382, 8.367], [2.103, 4.29, 8.363], [-6.459, 4.349, 8.482], [4.26, 4.31, 9.955], [-0.126, 4.092, 9.938], [-4.294, 4.668, 10.127], [-3.371, 2.178, 11.403], [-0.597, 2.009, 11.646], [-4.251, 6.745, 11.868], [1.828, 2.942, 12.218], [-1.831, 5.986, 12.628], [-7.98, 4.576, 13.32], [-1.577, 3.292, 13.769], [-5.109, 5.166, 13.912], [-4.165, 2.653, 14.178], [1.232, 4.542, 14.586], [-0.524, 0.576, 15.984], [-1.532, 5.906, 16.038], [-0.436, 3.293, 16.362], [-6.388, 6.432, 16.419], [-3.21, 3.298, 16.666], [-6.698, 3.725, 17.987], [0.863, 4.824, 18.225], [-5.166, 7.952, 18.431], [-3.994, 5.385, 18.683], [-0.823, 2.118, 18.894], [-1.274, 5.627, 20.208], [1.931, 2.437, 20.442], [-5.541, 4.089, 20.522], [-2.943, 2.918, 20.948], [-3.936, 8.353, 20.913]]}}, {"contact_face": "(100)", "contact_strains_percent": [6.2, -5.1], "area_angstrom2": 74.6, "formula": "As32In28Pt8Sn32", "electron_barrier_eV": -0.51, "hole_barrier_eV": 0.76, "interface_energy_J_per_m2": 0.48, "k_mesh": [4, 2, 1], "largest_force_eV_per_angstrom": 0.042, "relaxation_settled": true, "thickest_mixed_layer_angstrom": 0.0, "contact_atoms": 40, "contact_atoms_over_3.6_angstrom_from_the_semiconductors": 30, "structure_from_the_learned_potential": {"lattice_angstrom": [[4.319, 4.319, 0.0], [-8.638, 8.638, 0.0], [-2.17, 2.186, 36.538]], "species": ["Sn", "Sn", "Sn", "Sn", "Sn", "Sn", "Sn", "Sn", "Pt", "Pt", "Sn", "Sn", "Sn", "Sn", "As", "As", "As", "As", "In", "In", "In", "In", "As", "As", "As", "As", "In", "In", "In", "In", "As", "As", "As", "As", "In", "In", "In", "In", "As", "As", "As", "As", "In", "In", "In", "In", "As", "As", "As", "As", "In", "In", "In", "In", "As", "As", "As", "As", "In", "In", "In", "In", "As", "As", "As", "As", "In", "In", "In", "In", "As", "As", "As", "As", "Sn", "Sn", "Sn", "Sn", "Pt", "Pt", "Sn", "Sn", "Sn", "Sn", "Sn", "Sn", "Sn", "Sn", "Pt", "Pt", "Sn", "Sn", "Sn", "Sn", "Sn", "Sn", "Sn", "Sn", "Pt", "Pt"], "cartesian_positions_angstrom": [[-1.934, 2.552, -14.944], [-6.697, 10.386, -14.936], [-1.805, 6.67, -14.676], [-2.505, 10.581, -14.677], [-4.686, 8.412, -13.805], [-3.935, 4.524, -13.801], [0.347, 4.762, -13.666], [-4.656, 12.486, -13.651], [-0.002, 2.146, -13.131], [-2.148, 8.624, -12.788], [2.187, 6.315, -11.59], [2.122, 2.308, -11.584], [-5.768, 6.612, -11.502], [-2.86, 6.334, -11.487], [-2.154, 8.635, -10.058], [-2.167, 4.197, -9.978], [-6.468, 8.737, -9.981], [2.159, 4.312, -9.819], [0.002, 8.597, -8.432], [-4.316, 8.664, -8.438], [-0.046, 4.324, -8.366], [-8.593, 8.62, -8.365], [0.001, 2.153, -6.878], [-0.014, 6.479, -6.874], [-4.318, 6.473, -6.934], [-4.304, 10.781, -6.875], [-6.478, 6.478, -5.344], [2.16, 2.16, -5.344], [-2.16, 2.16, -5.344], [-2.16, 6.478, -5.344], [-6.478, 8.638, -3.818], [2.16, 4.319, -3.818], [-2.16, 4.319, -3.818], [-2.16, 8.638, -3.818], [-4.319, 4.319, -2.29], [-4.319, 8.638, -2.29], [4.319, 4.319, -2.29], [0.0, 4.319, -2.29], [-4.319, 6.478, -0.764], [-4.319, 10.797, -0.764], [0.0, 2.16, -0.764], [0.0, 6.478, -0.764], [-2.16, 2.16, 0.764], [-2.16, 6.478, 0.764], [-6.478, 6.478, 0.764], [2.16, 2.16, 0.764], [-2.16, 4.319, 2.29], [-2.16, 8.638, 2.29], [-6.478, 8.638, 2.29], [2.16, 4.319, 2.29], [4.319, 4.319, 3.818], [0.0, 4.319, 3.818], [0.0, 8.638, 3.818], [-4.319, 8.638, 3.818], [0.0, 2.16, 5.344], [0.0, 6.478, 5.344], [-4.319, 6.478, 5.344], [-4.319, 10.797, 5.344], [-6.482, 6.473, 6.85], [2.162, 2.178, 6.851], [2.158, 6.528, 6.857], [-2.16, 6.439, 6.857], [-2.155, 8.608, 8.372], [2.157, 4.359, 8.375], [-6.478, 8.643, 8.38], [-2.16, 4.324, 8.479], [-4.309, 8.605, 9.867], [-0.008, 0.054, 9.87], [0.054, 4.333, 9.95], [-0.056, 8.647, 9.95], [-4.323, 10.806, 11.328], [0.109, 2.178, 11.489], [-4.436, 6.48, 11.489], [-0.007, 6.489, 11.569], [-2.305, 5.777, 13.004], [-2.027, 2.872, 13.003], [-6.327, 10.781, 13.1], [-2.318, 10.845, 13.098], [-0.008, 6.494, 14.299], [-6.488, 8.652, 14.644], [3.852, 3.995, 15.174], [-3.872, 8.996, 15.176], [-0.222, 3.958, 15.314], [-4.117, 4.708, 15.318], [-1.966, 6.841, 16.187], [1.941, 6.142, 16.196], [1.745, 1.949, 16.457], [-6.08, 6.718, 16.46], [-4.327, 10.814, 17.412], [-2.168, 4.333, 17.369], [0.254, 0.357, 18.6], [-0.378, 8.376, 18.512], [0.362, 4.614, 18.511], [-4.591, 8.316, 18.602], [2.43, 2.543, 19.534], [-2.508, 6.226, 19.446], [-1.822, 2.444, 19.454], [-2.45, 10.445, 19.542], [-0.005, 6.493, 20.629], [-6.488, 8.655, 20.676]]}, "structure_relaxed_in_r2scan": {"lattice_angstrom": [[4.319, 4.319, 0.0], [-8.638, 8.638, 0.0], [-2.17, 2.186, 36.576]], "species": ["Sn", "Sn", "Sn", "Sn", "Sn", "Sn", "Sn", "Sn", "Pt", "Pt", "Sn", "Sn", "Sn", "Sn", "As", "As", "As", "As", "In", "In", "In", "In", "As", "As", "As", "As", "In", "In", "In", "In", "As", "As", "As", "As", "In", "In", "In", "In", "As", "As", "As", "As", "In", "In", "In", "In", "As", "As", "As", "As", "In", "In", "In", "In", "As", "As", "As", "As", "In", "In", "In", "In", "As", "As", "As", "As", "In", "In", "In", "In", "As", "As", "As", "As", "Sn", "Sn", "Sn", "Sn", "Pt", "Pt", "Sn", "Sn", "Sn", "Sn", "Sn", "Sn", "Sn", "Sn", "Pt", "Pt", "Sn", "Sn", "Sn", "Sn", "Sn", "Sn", "Sn", "Sn", "Pt", "Pt"], "cartesian_positions_angstrom": [[-1.897, 2.568, -14.94], [-6.737, 10.366, -14.938], [-1.789, 6.619, -14.702], [-2.521, 10.641, -14.698], [-4.682, 8.413, -13.857], [-3.945, 4.527, -13.853], [0.374, 4.764, -13.621], [-4.691, 12.493, -13.618], [0.001, 2.151, -13.086], [-2.155, 8.628, -12.893], [2.206, 6.312, -11.553], [2.113, 2.314, -11.551], [-5.779, 6.59, -11.531], [-2.855, 6.354, -11.531], [-2.158, 8.634, -10.053], [-2.171, 4.215, -9.976], [-6.464, 8.729, -9.977], [2.161, 4.314, -9.776], [-0.01, 8.596, -8.445], [-4.307, 8.672, -8.446], [-0.052, 4.314, -8.363], [-8.583, 8.635, -8.363], [0.0, 2.156, -6.848], [-0.014, 6.481, -6.857], [-4.318, 6.475, -6.922], [-4.305, 10.788, -6.857], [-6.478, 6.478, -5.344], [2.16, 2.16, -5.344], [-2.16, 2.16, -5.344], [-2.16, 6.478, -5.344], [-6.478, 8.638, -3.818], [2.16, 4.319, -3.818], [-2.16, 4.319, -3.818], [-2.16, 8.638, -3.818], [-4.319, 4.319, -2.29], [-4.319, 8.638, -2.29], [4.319, 4.319, -2.29], [0.0, 4.319, -2.29], [-4.319, 6.478, -0.764], [-4.319, 10.797, -0.764], [0.0, 2.16, -0.764], [0.0, 6.478, -0.764], [-2.16, 2.16, 0.764], [-2.16, 6.478, 0.764], [-6.478, 6.478, 0.764], [2.16, 2.16, 0.764], [-2.16, 4.319, 2.29], [-2.16, 8.638, 2.29], [-6.478, 8.638, 2.29], [2.16, 4.319, 2.29], [4.319, 4.319, 3.818], [0.0, 4.319, 3.818], [0.0, 8.638, 3.818], [-4.319, 8.638, 3.818], [0.0, 2.16, 5.344], [0.0, 6.478, 5.344], [-4.319, 6.478, 5.344], [-4.319, 10.797, 5.344], [-6.483, 6.463, 6.862], [2.163, 2.184, 6.862], [2.159, 6.53, 6.877], [-2.16, 6.435, 6.876], [-2.157, 8.607, 8.366], [2.157, 4.36, 8.367], [-6.479, 8.643, 8.349], [-2.16, 4.324, 8.483], [-4.326, 8.593, 9.868], [0.007, 0.062, 9.869], [0.06, 4.339, 9.974], [-0.062, 8.635, 9.975], [-4.321, 10.806, 11.281], [0.1, 2.176, 11.492], [-4.424, 6.48, 11.491], [-0.004, 6.486, 11.579], [-2.288, 5.788, 13.044], [-2.039, 2.867, 13.045], [-6.316, 10.764, 13.063], [-2.327, 10.857, 13.064], [-0.006, 6.49, 14.396], [-6.484, 8.652, 14.596], [3.859, 3.96, 15.128], [-3.87, 9.024, 15.128], [-0.222, 3.963, 15.366], [-4.11, 4.699, 15.364], [-2.017, 6.857, 16.205], [2.003, 6.126, 16.209], [1.732, 1.912, 16.448], [-6.065, 6.752, 16.447], [-4.326, 10.811, 17.384], [-2.166, 4.333, 17.413], [0.263, 0.364, 18.583], [-0.384, 8.362, 18.553], [0.369, 4.626, 18.555], [-4.597, 8.302, 18.582], [2.442, 2.551, 19.526], [-2.517, 6.22, 19.501], [-1.818, 2.447, 19.501], [-2.458, 10.437, 19.527], [-0.009, 6.493, 20.697], [-6.485, 8.653, 20.669]]}}, {"contact_face": "(110)", "contact_strains_percent": [6.1, 3.5], "area_angstrom2": 93.3, "formula": "As40In40Pt11Sn44", "electron_barrier_eV": -0.32, "hole_barrier_eV": 0.57, "interface_energy_J_per_m2": 0.58, "k_mesh": [4, 4, 1], "largest_force_eV_per_angstrom": 0.083, "relaxation_settled": true, "thickest_mixed_layer_angstrom": 0.0, "contact_atoms": 55, "contact_atoms_over_3.6_angstrom_from_the_semiconductors": 39, "structure_from_the_learned_potential": {"lattice_angstrom": [[4.319, 8.638, 0.0], [-8.638, 4.319, 0.0], [2.087, 2.911, 39.839]], "species": ["Sn", "Sn", "Pt", "Pt", "Sn", "Sn", "Sn", "Sn", "Sn", "Sn", "Sn", "Pt", "Pt", "Sn", "Sn", "Sn", "In", "In", "In", "In", "In", "As", "As", "As", "As", "As", "In", "In", "In", "In", "In", "As", "As", "As", "As", "As", "In", "In", "In", "In", "In", "As", "As", "As", "As", "As", "In", "In", "In", "In", "In", "As", "As", "As", "As", "As", "In", "In", "In", "In", "In", "As", "As", "As", "As", "As", "In", "In", "In", "In", "In", "As", "As", "As", "As", "As", "In", "In", "In", "In", "In", "As", "As", "As", "As", "As", "In", "In", "In", "In", "In", "As", "As", "As", "As", "As", "Sn", "Sn", "Sn", "Sn", "Pt", "Sn", "Sn", "Sn", "Sn", "Sn", "Pt", "Pt", "Sn", "Sn", "Sn", "Sn", "Sn", "Sn", "Sn", "Sn", "Sn", "Pt", "Pt", "Sn", "Sn", "Sn", "Sn", "Sn", "Sn", "Sn", "Sn", "Pt", "Pt", "Sn", "Sn", "Sn", "Sn", "Sn", "Sn"], "cartesian_positions_angstrom": [[-3.745, 6.306, -16.104], [2.465, 8.634, -16.063], [-2.361, 8.789, -16.072], [-0.097, 2.141, -15.952], [-4.977, 10.071, -15.992], [-1.976, 11.408, -15.113], [-2.091, 3.766, -14.978], [-6.496, 7.131, -14.48], [-0.056, 8.87, -14.332], [0.077, 5.842, -13.894], [-3.43, 8.389, -13.558], [-5.948, 9.541, -13.549], [-4.176, 2.77, -13.469], [-0.319, 1.449, -13.292], [-4.214, 11.538, -13.088], [-4.32, 5.38, -13.039], [-1.728, 10.86, -11.573], [-1.712, 6.497, -11.533], [-2.485, 2.25, -11.485], [-6.662, 6.406, -11.427], [1.776, 6.494, -11.355], [-2.072, 8.681, -10.027], [2.073, 8.696, -9.951], [-6.504, 8.594, -9.942], [-2.128, 4.361, -9.933], [-6.474, 4.262, -9.885], [-4.269, 8.636, -8.484], [4.281, 8.586, -8.417], [-4.298, 4.374, -8.382], [-0.006, 4.27, -8.353], [-0.032, 8.646, -8.341], [0.004, 10.83, -6.872], [-4.308, 6.525, -6.883], [-4.324, 10.758, -6.898], [-0.007, 2.102, -6.875], [0.001, 6.459, -6.871], [2.16, 6.478, -5.344], [-2.16, 2.16, -5.344], [-2.16, 6.478, -5.344], [-2.16, 10.797, -5.344], [-6.478, 6.478, -5.344], [2.16, 8.638, -3.818], [-2.16, 4.319, -3.818], [-2.16, 8.638, -3.818], [-6.478, 4.319, -3.818], [2.16, 4.319, -3.818], [-4.319, 8.638, -2.29], [0.0, 0.0, -2.29], [0.0, 4.319, -2.29], [0.0, 8.638, -2.29], [-4.319, 4.319, -2.29], [-4.319, 10.797, -0.764], [0.0, 2.16, -0.764], [0.0, 6.478, -0.764], [-4.319, 2.16, -0.764], [-4.319, 6.478, -0.764], [-2.16, 6.478, 0.764], [-2.16, 10.797, 0.764], [-6.478, 6.478, 0.764], [2.16, 6.478, 0.764], [-2.16, 2.16, 0.764], [-2.16, 8.638, 2.29], [-6.478, 4.319, 2.29], [2.16, 4.319, 2.29], [2.16, 8.638, 2.29], [-2.16, 4.319, 2.29], [0.0, 4.319, 3.818], [0.0, 8.638, 3.818], [-4.319, 4.319, 3.818], [-4.319, 8.638, 3.818], [4.319, 8.638, 3.818], [0.0, 6.478, 5.344], [-4.319, 2.16, 5.344], [-4.319, 6.478, 5.344], [-4.319, 10.797, 5.344], [0.0, 2.16, 5.344], [-6.49, 6.483, 6.865], [2.168, 6.469, 6.853], [-2.162, 2.171, 6.863], [-2.165, 6.495, 6.839], [-2.153, 10.812, 6.881], [2.235, 8.635, 8.382], [2.116, 4.317, 8.396], [-2.088, 8.626, 8.394], [-2.222, 4.35, 8.388], [-6.509, 4.343, 8.456], [-4.3, 8.632, 9.807], [0.11, 8.496, 9.888], [-0.081, 4.426, 9.89], [-4.353, 4.367, 9.955], [4.313, 8.639, 10.024], [-0.011, 10.715, 11.343], [-4.512, 10.688, 11.462], [-4.222, 6.566, 11.523], [-0.027, 2.3, 11.472], [0.184, 6.44, 11.62], [-2.214, 10.216, 12.835], [-6.431, 7.467, 12.907], [-1.99, 7.217, 13.06], [-2.25, 2.324, 13.02], [2.196, 5.873, 13.098], [-6.764, 4.523, 13.708], [2.292, 8.344, 14.201], [-3.602, 4.664, 14.306], [-4.496, 10.077, 14.953], [0.626, 5.245, 15.251], [-1.889, 6.328, 15.633], [-4.103, 12.648, 15.858], [-1.462, 11.329, 15.933], [-0.19, 8.518, 15.918], [-7.123, 6.625, 16.034], [-3.786, 7.886, 16.83], [-1.677, 1.462, 16.882], [-3.799, 4.666, 17.387], [2.453, 6.778, 17.377], [-7.233, 4.136, 18.353], [-0.853, 6.255, 18.204], [-5.659, 6.544, 18.388], [0.742, 8.64, 18.549], [0.172, 3.354, 18.7], [-1.977, 9.587, 18.679], [-5.441, 9.104, 19.575], [-3.217, 2.589, 19.597], [-3.32, 6.566, 20.082], [3.132, 8.699, 20.089], [-6.76, 5.987, 20.953], [-0.267, 8.036, 21.062], [-0.802, 2.607, 21.153], [-2.998, 9.11, 21.251], [0.672, 5.132, 21.492], [-5.826, 2.923, 21.287], [-4.854, 10.942, 22.312], [-2.634, 4.405, 22.221], [-4.902, 7.669, 22.692], [1.607, 9.812, 22.9]]}, "structure_relaxed_in_r2scan": {"lattice_angstrom": [[4.319, 8.638, 0.0], [-8.638, 4.319, 0.0], [2.047, 2.793, 39.896]], "species": ["Sn", "Sn", "Pt", "Pt", "Sn", "Sn", "Sn", "Sn", "Sn", "Sn", "Sn", "Pt", "Pt", "Sn", "Sn", "Sn", "In", "In", "In", "In", "In", "As", "As", "As", "As", "As", "In", "In", "In", "In", "In", "As", "As", "As", "As", "As", "In", "In", "In", "In", "In", "As", "As", "As", "As", "As", "In", "In", "In", "In", "In", "As", "As", "As", "As", "As", "In", "In", "In", "In", "In", "As", "As", "As", "As", "As", "In", "In", "In", "In", "In", "As", "As", "As", "As", "As", "In", "In", "In", "In", "In", "As", "As", "As", "As", "As", "In", "In", "In", "In", "In", "As", "As", "As", "As", "As", "Sn", "Sn", "Sn", "Sn", "Pt", "Sn", "Sn", "Sn", "Sn", "Sn", "Pt", "Pt", "Sn", "Sn", "Sn", "Sn", "Sn", "Sn", "Sn", "Sn", "Sn", "Pt", "Pt", "Sn", "Sn", "Sn", "Sn", "Sn", "Sn", "Sn", "Sn", "Pt", "Pt", "Sn", "Sn", "Sn", "Sn", "Sn", "Sn"], "cartesian_positions_angstrom": [[-3.666, 6.327, -16.208], [2.473, 8.687, -16.093], [-2.322, 8.87, -16.145], [-0.084, 2.201, -15.961], [-4.948, 10.135, -16.018], [-1.987, 11.452, -15.116], [-2.176, 3.785, -15.071], [-6.488, 7.115, -14.478], [-0.067, 8.88, -14.329], [0.068, 5.856, -13.889], [-3.422, 8.35, -13.669], [-5.925, 9.543, -13.599], [-4.191, 2.795, -13.457], [-0.323, 1.421, -13.28], [-4.182, 11.516, -13.035], [-4.374, 5.364, -12.891], [-1.715, 10.832, -11.56], [-1.701, 6.472, -11.545], [-2.489, 2.228, -11.5], [-6.739, 6.428, -11.414], [1.804, 6.464, -11.382], [-2.09, 8.656, -10.016], [2.081, 8.673, -9.95], [-6.51, 8.591, -9.901], [-2.139, 4.344, -9.923], [-6.478, 4.264, -9.884], [-4.271, 8.628, -8.474], [4.279, 8.579, -8.426], [-4.302, 4.369, -8.385], [-0.013, 4.269, -8.345], [-0.032, 8.641, -8.357], [0.0, 10.822, -6.864], [-4.31, 6.517, -6.867], [-4.324, 10.757, -6.884], [-0.008, 2.096, -6.864], [-0.0, 6.462, -6.856], [2.16, 6.478, -5.344], [-2.16, 2.16, -5.344], [-2.16, 6.478, -5.344], [-2.16, 10.797, -5.344], [-6.478, 6.478, -5.344], [2.16, 8.638, -3.818], [-2.16, 4.319, -3.818], [-2.16, 8.638, -3.818], [-6.478, 4.319, -3.818], [2.16, 4.319, -3.818], [-4.319, 8.638, -2.29], [0.0, 0.0, -2.29], [0.0, 4.319, -2.29], [0.0, 8.638, -2.29], [-4.319, 4.319, -2.29], [-4.319, 10.797, -0.764], [0.0, 2.16, -0.764], [0.0, 6.478, -0.764], [-4.319, 2.16, -0.764], [-4.319, 6.478, -0.764], [-2.16, 6.478, 0.764], [-2.16, 10.797, 0.764], [-6.478, 6.478, 0.764], [2.16, 6.478, 0.764], [-2.16, 2.16, 0.764], [-2.16, 8.638, 2.29], [-6.478, 4.319, 2.29], [2.16, 4.319, 2.29], [2.16, 8.638, 2.29], [-2.16, 4.319, 2.29], [0.0, 4.319, 3.818], [0.0, 8.638, 3.818], [-4.319, 4.319, 3.818], [-4.319, 8.638, 3.818], [4.319, 8.638, 3.818], [0.0, 6.478, 5.344], [-4.319, 2.16, 5.344], [-4.319, 6.478, 5.344], [-4.319, 10.797, 5.344], [0.0, 2.16, 5.344], [-6.49, 6.484, 6.873], [2.167, 6.469, 6.866], [-2.161, 2.167, 6.874], [-2.163, 6.495, 6.854], [-2.15, 10.81, 6.887], [2.236, 8.637, 8.384], [2.108, 4.318, 8.392], [-2.076, 8.632, 8.387], [-2.228, 4.343, 8.386], [-6.517, 4.339, 8.439], [-4.292, 8.621, 9.802], [0.116, 8.489, 9.917], [-0.092, 4.393, 9.91], [-4.367, 4.377, 9.962], [4.317, 8.613, 10.04], [-0.019, 10.728, 11.339], [-4.503, 10.671, 11.458], [-4.218, 6.573, 11.492], [-0.02, 2.268, 11.484], [0.189, 6.427, 11.602], [-2.204, 10.195, 12.84], [-6.417, 7.474, 12.907], [-1.996, 7.18, 13.035], [-2.252, 2.325, 13.018], [2.206, 5.88, 13.066], [-6.736, 4.535, 13.728], [2.286, 8.347, 14.17], [-3.58, 4.637, 14.384], [-4.542, 10.099, 14.956], [0.644, 5.271, 15.223], [-1.864, 6.349, 15.628], [-4.144, 12.684, 15.856], [-1.534, 11.296, 15.974], [-0.168, 8.527, 15.897], [-7.181, 6.648, 16.038], [-3.781, 7.892, 16.777], [-1.719, 1.489, 16.89], [-3.772, 4.692, 17.407], [2.505, 6.832, 17.432], [-7.214, 4.175, 18.355], [-0.817, 6.273, 18.194], [-5.65, 6.572, 18.357], [0.742, 8.668, 18.558], [0.208, 3.364, 18.701], [-1.973, 9.561, 18.721], [-5.407, 9.116, 19.577], [-3.211, 2.605, 19.617], [-3.347, 6.552, 20.1], [3.12, 8.708, 20.122], [-6.741, 5.982, 20.93], [-0.229, 8.003, 21.074], [-0.79, 2.623, 21.157], [-3.055, 9.099, 21.264], [0.713, 5.091, 21.518], [-5.876, 2.894, 21.288], [-4.901, 10.937, 22.356], [-2.634, 4.427, 22.236], [-4.889, 7.619, 22.751], [1.673, 9.812, 22.928]]}}], "notes_on_the_results": {"notes": ["in cell 2 the two interfaces together are rich in the semiconductor's anions, as the search could choose among a face's endings and add atoms; a real contact with fewer to draw on could have another barrier", "at electron barriers under 0.11 eV the Fermi level is inside r²SCAN's own conduction band, whose electrons may hold the barrier up", "the search could add or remove atoms at the chemical potentials given, as if from a reservoir, and the interface energy includes what that gained; had the two crystals been their only source, with pure elements left over, the same cells would give 0.66 J/m², or less if those elements reacted in turn"]}, "run_times": ["structure search with the learned potential PET-MAD, 5 runs (58 to 135 atoms): 247 to 580 s each on 16 vCPUs (AMD EPYC, Intel Xeon).", "r²SCAN relaxation in our DFT code, 3 runs (80 to 135 atoms): 54 to 157 s each on 16 vCPUs (AMD EPYC).", "r²SCAN single point in our DFT code (80 atoms): 549 s on 16 vCPUs (Intel Xeon).", "r²SCAN single point in our DFT code (100 atoms): 70 s on 16 vCPUs (AMD EPYC).", "r²SCAN single point in our DFT code (135 atoms): 163 s on 60 vCPUs (AMD EPYC)."]}